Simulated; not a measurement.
{"formula": "Si3N4", "crystal": "β-Si3N4", "space_group": "P6_3/m", "property": "how much a point defect lowers the lattice thermal conductivity", "of": {"defect": "Fe between the atoms", "charge": 0, "unpaired_electrons": 2, "masses_amu": {"Fe": 55.8}, "1e20_per_cm3_as_percent_of_the_atoms": 0.1}, "series": ["Defects between the atoms in β-Si3N4, at a charge of 0, as scatterers of heat", "Fe between the atoms in β-Si3N4, at each charge, as a scatterer of heat", "Fe between the atoms in different crystals, at a charge of 0, as a scatterer of heat"], "method": {"programs": "VASP 6.6.1 for the forces, phono3py 4.13 for three-phonon scattering and the Boltzmann equation, FourPhonon 1.3 for four-phonon scattering, and our own scripts for the sum over the three lowest branches, isotope scattering (by Tamura's formula), relaxations, force constants and T-matrix", "steps": ["The defect's spin and starting structure were taken from a separate search of ours in VASP, among several structures.", "It was relaxed in r²SCAN in supercells of 84 and 210 sites, and from r²SCAN's structure in HSE06 and in PBEsol in 84, each at that method's own lattice constants, with its spin held. Its distances and stretching constants are given for the large supercell in r²SCAN, and for the small one in the other two. ", "In each of those, force constants were calculated for the guest and its first neighbours, and for any far-moved or spin-bearing atoms and their neighbours, by moves of ±0.02 Å, with symmetry used for equivalent atoms. In r²SCAN's small supercell that was done for the nearest 19 atoms, out to about the second neighbours, and every method takes the outer ones' part from there. HSE06 and PBEsol take the change from the small supercell to the large one from r²SCAN. Further out, to about 9 Å, the change in the force constants comes from the defect's strain and the pure crystal's third-order constants.", "Each phonon's rate of scattering is the T-matrix's, which holds to all orders for one defect in an endless crystal (after Mingo and others, 2010). It's averaged over the defect's orientations, multiplied by the concentration, and added to the phonon's other rates. A rate that is given for a frequency is a weighted mean over the phonons within about 12% of it, each scaled to it as the fourth power (or within about 20% and as the square, for the pure crystal's). So near a sharp resonance it can be far from the rate at that very frequency. Mass and bonds interfere, so their separate parts don't add up to the whole. A resonance here is a frequency at which one scattering channel's phase shift rises through an odd multiple of π/2, where that channel scatters as strongly as it can. It may be sharp or very broad, and is counted only if the shift goes on by at least 0.1π before it falls back. The shifts are found with the crystal's spectrum smoothed over about 0.2% of its highest frequency, so a resonance that needs a sharper feature of that spectrum, such as a flat band's edge, isn't counted. In 200 tests on coarser grids of frequencies and wavevectors, 96% gave the same result within 3%. In the others the lowest resonance moved by up to 60%, or was found on only one grid.", "The pure crystal was relaxed in each method, at 0 K and with no thermal expansion. HSE06's was relaxed in r²SCAN with the hybrid's change in the forces and stress added, as found in a supercell of 84 atoms.", "Its harmonic force constants come from moving each atom by ±0.02 Å, in r²SCAN in a supercell of 210 atoms. HSE06's and PBEsol's are those, plus the method's own difference from r²SCAN in 84 atoms. Each supercell has one k-point, away from Γ, and a cutoff of 420 eV. The dipoles' long-range part has VASP's Born charges in PBEsol, and the electronic permittivity in r²SCAN from our DFT code. It's multiplied by 1.01 in HSE06 and 0.93 in PBEsol, as fitted to their distant force constants.", "Its third- and fourth-order constants were fitted to the forces in small, randomly shaken supercells, in r²SCAN and in PBEsol. HSE06 has no fit of its own. It takes r²SCAN's, with the third order multiplied by 1.01, the ratio of the two methods' cubic forces in one shaken supercell.", "The conductivity is the lattice's alone, with three-phonon, four-phonon and natural isotope scattering, and is a mean over directions unless one is named. Relaxation times were summed over a mesh of 1,701 wavevectors, except in the three lowest branches, which our own script summed over 6,000 distinct ones that crowd towards Γ. There the three- and four-phonon rates are interpolated, with the three-phonon ones near Γ calculated on meshes two and four times as fine. For longer waves than were calculated, both are taken to fall as the square of the frequency. What the full solution of the Boltzmann equation adds to the relaxation times' result was taken from a mesh of 275 wavevectors, and the tunnelling between branches was added."], "known_error": "This method missed our pass mark against measurements at 300 K. For 11 impurities that give few free carriers, r²SCAN's added thermal resistivity is typically off by a factor of 1.6, either way, where the mark was 1.5. The worst three are off by 2.5 to 3, and the conductivity itself typically by 22%. Of 21 pairs of their samples that differ clearly, 15 are in the right order. A twelfth impurity gave no result. No interstitial is in that check. The change in the force constants is cut off beyond the nearest atoms, in every method alike. Against r²SCAN's own forces for a frozen sound wave, on ten dopants, that put the bonds' part of the scattering off by about 10% in the middle of the acoustic band, and by a typical factor of 1.5 (2.7 at worst) at the lowest frequencies tested, either way. Against published calculations of 12 defects, r²SCAN's added resistivity is within 40% for nine. For three shallow dopants it's about two to four times smaller than theirs, which we haven't explained."}, "results": {"r²SCAN": {"mean_conductivity_at_300_K_W_per_m_K": {"pure": 208, "1e17 per cm³": 208, "1e18 per cm³": 205, "1e19 per cm³": 190, "1e20 per cm³": 132, "1e21 per cm³": 50.8}, "defects_per_cm3_that_lower_it_by": {"a tenth": 1.2e+19, "half": 2.1e+20}, "with_1e20_defects_per_cm3": {"fall_at_300_K_percent": 37, "added_thermal_resistivity_at_300_K_m_K_per_kW": 2.8, "conductivity_at_300_K_with_part_of_the_scattering_W_per_m_K": {"the change of the bonds alone, as if the guest had no mass": 127}, "other_conductivities_W_per_m_K": {"across c, at 300 K": {"pure": 143, "with_defects": 93.3}, "along c, at 300 K": {"pure": 337, "with_defects": 210}, "at 200 K": {"pure": 395, "with_defects": 198}, "at 400 K": {"pure": 137, "with_defects": 98.1}, "at 600 K": {"pure": 80.8, "with_defects": 64.7}, "with boundaries that limit free paths to 20 nm, at 300 K": {"pure": 25.1, "with_defects": 20.6}, "with boundaries that limit free paths to 100 nm, at 300 K": {"pure": 66.8, "with_defects": 47.1}, "with boundaries that limit free paths to 1000 nm, at 300 K": {"pure": 143, "with_defects": 90.8}}, "below_which_half_of_the_heat_is_carried_by_relaxation_times_at_300_K": {"frequency_THz": {"pure": 5.0}, "free_path_nm": {"pure": 260}}, "mean_scattering_rates_of_phonons_at_300_K_per_ns": {"2 THz": {"by_the_defects": 260, "by_their_bonds_alone": 0.22, "in_the_pure_crystal": 5.8}, "3 THz": {"by_the_defects": 2.8, "by_their_bonds_alone": 1.8, "in_the_pure_crystal": 13}, "4 THz": {"by_the_defects": 4.2, "by_their_bonds_alone": 8.3, "in_the_pure_crystal": 17}, "6 THz": {"by_the_defects": 18, "by_their_bonds_alone": 86, "in_the_pure_crystal": 37}, "8 THz": {"by_the_defects": 110, "by_their_bonds_alone": 160, "in_the_pure_crystal": 52}, "12 THz": {"by_the_defects": 100, "by_their_bonds_alone": 130, "in_the_pure_crystal": 86}}}, "lowest_resonance": {"frequency_THz": 1.8}, "the_guest's_neighbours": [{"to": "6 N", "distance_Å": 2.47, "stretching_constant_eV_per_Å2": 0.7}], "principal_stiffnesses_against_moving_that_atom_alone_eV_per_Å2": {"Fe": [1.8, 1.8, 2.3]}}, "HSE06": {"mean_conductivity_at_300_K_W_per_m_K": {"pure": 207, "1e17 per cm³": 207, "1e18 per cm³": 203, "1e19 per cm³": 186, "1e20 per cm³": 128, "1e21 per cm³": 49.5}, "defects_per_cm3_that_lower_it_by": {"a tenth": 9.7e+18, "half": 1.9e+20}, "with_1e20_defects_per_cm3": {"fall_at_300_K_percent": 38, "added_thermal_resistivity_at_300_K_m_K_per_kW": 3.0, "conductivity_at_300_K_with_part_of_the_scattering_W_per_m_K": {"the change of the bonds alone, as if the guest had no mass": 141}, "other_conductivities_W_per_m_K": {"across c, at 300 K": {"pure": 143, "with_defects": 89.0}, "along c, at 300 K": {"pure": 336, "with_defects": 206}, "at 200 K": {"pure": 391, "with_defects": 189}, "at 400 K": {"pure": 137, "with_defects": 95.6}, "at 600 K": {"pure": 81.0, "with_defects": 63.4}, "with boundaries that limit free paths to 20 nm, at 300 K": {"pure": 25.3, "with_defects": 21.3}, "with boundaries that limit free paths to 100 nm, at 300 K": {"pure": 67.2, "with_defects": 48.6}, "with boundaries that limit free paths to 1000 nm, at 300 K": {"pure": 143, "with_defects": 88.8}}, "below_which_half_of_the_heat_is_carried_by_relaxation_times_at_300_K": {"frequency_THz": {"pure": 5.0}, "free_path_nm": {"pure": 260}}, "mean_scattering_rates_of_phonons_at_300_K_per_ns": {"2 THz": {"by_the_defects": 2.8, "by_their_bonds_alone": 0.18, "in_the_pure_crystal": 6.0}, "3 THz": {"by_the_defects": 200, "by_their_bonds_alone": 2.6, "in_the_pure_crystal": 13}, "4 THz": {"by_the_defects": 7.9, "by_their_bonds_alone": 6.9, "in_the_pure_crystal": 17}, "6 THz": {"by_the_defects": 14, "by_their_bonds_alone": 59, "in_the_pure_crystal": 37}, "8 THz": {"by_the_defects": 83, "by_their_bonds_alone": 110, "in_the_pure_crystal": 53}, "12 THz": {"by_the_defects": 90, "by_their_bonds_alone": 110, "in_the_pure_crystal": 86}}}, "lowest_resonance": {"frequency_THz": 2.6}, "the_guest's_neighbours": [{"to": "6 N", "distance_Å": 2.47, "stretching_constant_eV_per_Å2": 0.7}], "principal_stiffnesses_against_moving_that_atom_alone_eV_per_Å2": {"Fe": [2.6, 2.6, 2.7]}}, "PBEsol": {"mean_conductivity_at_300_K_W_per_m_K": {"pure": 165, "1e17 per cm³": 164, "1e18 per cm³": 162, "1e19 per cm³": 150, "1e20 per cm³": 100, "1e21 per cm³": 36.4}, "defects_per_cm3_that_lower_it_by": {"a tenth": 1.1e+19, "half": 1.8e+20}, "with_1e20_defects_per_cm3": {"fall_at_300_K_percent": 39, "added_thermal_resistivity_at_300_K_m_K_per_kW": 3.9, "conductivity_at_300_K_with_part_of_the_scattering_W_per_m_K": {"the change of the bonds alone, as if the guest had no mass": 92.2}, "other_conductivities_W_per_m_K": {"across c, at 300 K": {"pure": 113, "with_defects": 70.9}, "along c, at 300 K": {"pure": 267, "with_defects": 159}, "at 200 K": {"pure": 306, "with_defects": 144}, "at 400 K": {"pure": 110, "with_defects": 76.4}, "at 600 K": {"pure": 65.5, "with_defects": 51.5}, "with boundaries that limit free paths to 20 nm, at 300 K": {"pure": 23.3, "with_defects": 18.7}, "with boundaries that limit free paths to 100 nm, at 300 K": {"pure": 59.0, "with_defects": 40.2}, "with boundaries that limit free paths to 1000 nm, at 300 K": {"pure": 118, "with_defects": 72.2}}, "below_which_half_of_the_heat_is_carried_by_relaxation_times_at_300_K": {"frequency_THz": {"pure": 4.9}, "free_path_nm": {"pure": 210}}, "mean_scattering_rates_of_phonons_at_300_K_per_ns": {"2 THz": {"by_the_defects": 190, "by_their_bonds_alone": 1.5, "in_the_pure_crystal": 7.8}, "3 THz": {"by_the_defects": 4.5, "by_their_bonds_alone": 130, "in_the_pure_crystal": 17}, "4 THz": {"by_the_defects": 6.8, "by_their_bonds_alone": 37, "in_the_pure_crystal": 21}, "6 THz": {"by_the_defects": 40, "by_their_bonds_alone": 77, "in_the_pure_crystal": 45}, "8 THz": {"by_the_defects": 120, "by_their_bonds_alone": 170, "in_the_pure_crystal": 66}, "12 THz": {"by_the_defects": 120, "by_their_bonds_alone": 130, "in_the_pure_crystal": 110}}}, "lowest_resonance": {"frequency_THz": 1.4}, "the_guest's_neighbours": [{"to": "6 N", "distance_Å": 2.46, "stretching_constant_eV_per_Å2": 0.2}], "principal_stiffnesses_against_moving_that_atom_alone_eV_per_Å2": {"Fe": [1.4, 1.4, 2.1]}}}, "agreement": "At 300 K, 1e20 of these defects per cm³ lower the mean conductivity by 37% in r²SCAN, 38% in HSE06 and 39% in PBEsol. So the methods roughly agree on the added resistivity, whose largest value is 1.41 times the smallest. The lowest resonance is at 1.8 THz in r²SCAN, 2.6 THz in HSE06 and 1.4 THz in PBEsol.", "structure": {"host": {"cell_in_Å": {"r²SCAN": {"a": 7.605, "c": 2.906}, "HSE06": {"a": 7.598, "c": 2.902}, "PBEsol": {"a": 7.626, "c": 2.911}}, "sites_in_r²SCAN": [["Si", "6h", 0.1754, 0.406, 0.25], ["N", "2c", 0.3333, 0.6667, 0.25], ["N", "6h", 0.3303, 0.299, 0.25]], "starting_structure": "a measured one from the Crystallography Open Database"}, "the_guest's_place_in_r²SCAN_as_fractions_of_the_cell": [0.0, 0.0, 0.0], "nearby_atoms_in_r²SCAN_in_Å_from_the_guest_with_x_along_a_and_y_in_the_plane_of_a_and_b": [["Fe", 0.0, 0.0, 0.0], ["N", -2.35, 0.21, 0.73], ["N", 0.99, -2.14, 0.73], ["N", 1.36, 1.93, 0.74], ["N", 2.35, -0.21, -0.74], ["N", -1.36, -1.93, -0.74], ["N", -0.99, 2.14, -0.74], ["Si", 2.41, -1.14, 0.74], ["Si", -2.19, -1.52, 0.74], ["Si", -0.22, 2.66, 0.74], ["Si", -2.41, 1.14, -0.74], ["Si", 0.22, -2.66, -0.74], ["Si", 2.19, 1.52, -0.74], ["N", 2.44, -0.21, 2.2], ["N", -1.4, -2.01, 2.2], ["N", -1.04, 2.22, 2.2], ["N", -2.44, 0.2, -2.2], ["N", 1.4, 2.01, -2.2], ["N", 1.04, -2.22, -2.2]]}, "notes": {"on all the methods": ["These values are for this defect alone, spread at random, with no clusters or precipitates. The higher concentrations may be far more than the crystal can dissolve.", "Scattering by the defect's spin, or by its hopping between equivalent distortions, is left out.", "Spin–orbit coupling is left out.", "In r²SCAN, the added resistivity at 1e20 per cm³ changes by 1.1% without the finest mesh of wavevectors, by relaxation times, and by 17% if the second neighbours' own force constants come from the strain alone. So the change in the bonds reaches far, and some of it probably lies beyond the atoms that were moved.", "Our conductivity of pure β-Si3N4 is about twice the measured one in r²SCAN and HSE06, and 1.5 times in PBEsol. Li and others (1999) found 69 W/(m K) across c and 180 along it, in single grains of a ceramic, and Tatsumi, Togo and Tanaka (arXiv:1612.08480), who quote that, calculated nearly the same. We haven't explained the gap, though fresh force constants in PBEsol gave our own value again within 5%. So our conductivities, and the shares by which defects lower them, may be much too high.", "The pure crystal's own force constants and scattering rates were calculated once beforehand, in 600 core-hours, which the runs below leave out."], "on r²SCAN": ["The guest is held so loosely that it would move by 0.18 Å (root mean square) along its softest direction at 300 K, against 0.07 Å in the pure crystal. Harmonic force constants describe that poorly, so these values are rough."], "on PBEsol": ["The guest is held so loosely that it would move by 0.22 Å (root mean square) along its softest direction at 300 K, against 0.07 Å in the pure crystal. Harmonic force constants describe that poorly, so these values are rough."]}, "run_times": ["r²SCAN relaxation in VASP (85 atoms): 686 s on 16 vCPUs (AMD EPYC).", "r²SCAN force constants in VASP, 2 runs (85 atoms): 448 to 1,458 s each on 16 vCPUs (Intel Xeon).", "the change in the force constants, and the supercell's stability, 4 runs: 1 to 2 s each on 4 vCPUs (AMD EPYC, Intel Xeon).", "r²SCAN relaxation in VASP (211 atoms): 2,195 s on 32 vCPUs (AMD EPYC).", "r²SCAN force constants in VASP, 2 runs (211 atoms): 2,250 to 5,246 s each on 32 vCPUs (AMD EPYC, Intel Xeon).", "the T-matrix, and the Boltzmann equation in phono3py, 3 runs: 163 to 204 s each on 16 vCPUs (AMD EPYC, Intel Xeon).", "the scattering's phase shifts, for any resonances, 3 runs: 51 to 57 s each on 16 vCPUs (AMD EPYC).", "HSE06 relaxation in VASP (85 atoms): 1,214 s on 32 vCPUs (AMD EPYC).", "HSE06 single point, with the orbitals' phases, in VASP (85 atoms): 442 s on 32 vCPUs (AMD EPYC).", "HSE06 force constants in VASP (85 atoms): 3,900 s on 32 vCPUs (Intel Xeon).", "PBEsol relaxation in VASP (85 atoms): 363 s on 16 vCPUs (AMD EPYC).", "PBEsol force constants in VASP (85 atoms): 932 s on 16 vCPUs (AMD EPYC)."]}